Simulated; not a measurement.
{"formula": "CuSnSeF", "space_group": "P4/nmm", "property": "Seebeck coefficient against doping and temperature", "of": {"carriers": "electrons"}, "method": {"name": "Boltzmann equation at a constant relaxation time, on HSE06's bands with spin–orbit coupling, as our own script fitted them to its levels and r²SCAN's", "program": "The DFT code and BoltzTraP2 26.3.1", "known_error": "In our tests on 16 doped crystals with gaps under 1 eV in r²SCAN, it missed 66 measured coefficients by 20 μV/K in the median, and nine in ten by under 70. Our checks add no k-points between the lines that a note describes, so a value can occasionally be off by several times what they show, above all where many bands cross near an edge, as in a supercell."}, "notes": ["Each mass is that of one parabolic band with as many electrons and the same conductivity or Seebeck coefficient.", "The values without an axis are for grains of all orientations side by side.", "While one sign of carrier conducts, the coefficient depends on how the relaxation time changes with energy, and not on its length. The second set of values has scattering in proportion to the density of states, which in doped crystals missed measurements by more, nearly always falling short, and sometimes had the wrong sign.", "Doping only moves the Fermi level in the static crystal's bands, which is crude at 10²¹ per cm³. Phonon drag and polarons are left out, and whether the crystal can be so doped or so heated isn't calculated.", "The remaining notes are on the crystal's structure and ground state.", "r²SCAN puts Cu's and Ag's filled d levels too high, so such a compound's gap is typically 0.6 to 1.1 eV too narrow, and can close."], "caution": "Some of these results are doubtful; see the notes after them.", "values": {"net_doping_per_cm3": [1e+18, 1e+19, 1e+20, 1e+21], "seebeck_coefficient_microvolt_per_K": {"300 K": [-475, -280, -116, -42], "600 K": [-582, -386, -204, -79], "900 K": [-642, -454, -264, -113]}, "seebeck_coefficient_with_scattering_by_density_of_states_microvolt_per_K": {"300 K": [-426, -231, -58, -21], "600 K": [-508, -312, -128, -37], "900 K": [-565, -371, -183, -54]}, "seebeck_coefficient_by_axis_microvolt_per_K": {"a": {"300 K": [-477, -282, -118, -41], "600 K": [-586, -390, -208, -79], "900 K": [-642, -458, -268, -115]}, "c": {"300 K": [-471, -276, -109, -42], "600 K": [-573, -376, -194, -78], "900 K": [-640, -444, -255, -107]}}, "conductivity_over_relaxation_time_1e18_per_ohm_m_s": {"300 K": [0.097, 0.97, 9.2, 70], "600 K": [0.088, 0.88, 8.4, 69], "900 K": [0.081, 0.8, 7.8, 66]}, "conductivity_over_relaxation_time_by_axis_1e18_per_ohm_m_s": {"a": {"300 K": [0.098, 0.98, 9.4, 77], "600 K": [0.091, 0.91, 8.8, 75], "900 K": [0.086, 0.84, 8.2, 72]}, "c": {"300 K": [0.096, 0.95, 8.8, 58], "600 K": [0.083, 0.82, 7.7, 57], "900 K": [0.072, 0.71, 6.8, 55]}}, "undoped_seebeck_coefficient_microvolt_per_K": {"600 K": -337, "900 K": -222}, "undoped_seebeck_coefficient_with_scattering_by_density_of_states_microvolt_per_K": {"600 K": -853, "900 K": -538}, "undoped_seebeck_coefficient_by_axis_microvolt_per_K": {"a": {"600 K": -142, "900 K": -84}, "c": {"600 K": -1039, "900 K": -762}}, "undoped_conductivity_over_relaxation_time_1e18_per_ohm_m_s": {"600 K": 0.00013, "900 K": 0.012}, "undoped_conductivity_over_relaxation_time_by_axis_1e18_per_ohm_m_s": {"a": {"600 K": 0.00015, "900 K": 0.015}, "c": {"600 K": 8.4e-05, "900 K": 0.0074}}, "undoped_carriers_of_each_sign_per_cm3": {"600 K": 960000000000000.0, "900 K": 9.8e+16}, "fermi_level_above_the_conduction_band_bottom_eV": {"300 K": [-0.08, -0.02, 0.08, 0.3], "600 K": [-0.22, -0.1, 0.04, 0.29], "900 K": [-0.38, -0.2, -0.01, 0.27]}, "conductivity_mass_in_electron_masses": {"300 K": [0.29, 0.29, 0.31, 0.4], "600 K": [0.32, 0.32, 0.33, 0.41], "900 K": [0.35, 0.35, 0.36, 0.43]}, "seebeck_mass_in_electron_masses": {"300 K": [0.87, 0.87, 0.92, 1.4], "600 K": [1.0, 1.0, 1.1, 1.4], "900 K": [1.1, 1.1, 1.2, 1.4]}, "highest_power_factor_over_relaxation_time_1e10_W_per_m_K2_s": {"300 K": 13, "600 K": 45, "900 K": 84}, "doping_at_that_power_factor_per_cm3": {"300 K": 4e+20, "600 K": 6e+20, "900 K": 8e+20}, "seebeck_coefficient_at_that_power_factor_microvolt_per_K": {"300 K": -67, "600 K": -105, "900 K": -125}, "with_a_coefficient_of_at_least_100_microvolt_per_K": {"highest_power_factor_over_relaxation_time_1e10_W_per_m_K2_s": {"300 K": 13}, "doping_at_that_power_factor_per_cm3": {"300 K": 1e+20}, "seebeck_coefficient_at_that_power_factor_microvolt_per_K": {"300 K": -101}}, "gap_of_these_bands_eV": 1.23}, "structure": {"origin_choice": 2, "cell": {"a": 3.959, "c": 9.03}, "sites": [["Cu", "2a", 0.75, 0.25, 0], ["Sn", "2c", 0.25, 0.25, 0.3337], ["Se", "2c", 0.25, 0.25, 0.8288], ["F", "2b", 0.75, 0.25, 0.5]], "relaxed_in": "r²SCAN", "starting_structure": "a calculated one from the Open Quantum Materials Database"}, "ground_state": {"method": "r²SCAN", "program": "dft", "energy_above_hull_meV_per_atom": 111, "magnetic_order": "none"}, "notes_on_the_results": {"notes": ["The bands are r²SCAN's, corrected by a fit to HSE06's own levels at 40 k-points. Near the edges the fit misses a point that is left out of it by about 6 meV, on average.", "The bands have a gap of 1.23 eV, against a gap of 0.76 eV in r²SCAN with spin–orbit coupling.", "Within 0.3 eV of their bottom, the conduction bands have minima at a point near k = (0.34, 0.33, 0.5) (4 valleys), at Z (one valley, 0.11 eV higher) and at M (one valley, shared by 2 bands, 0.23 eV higher). Here k is in the reciprocal axes of the conventional cell. Valleys with a barrier of under 15 meV between them count as one. Where two bands cross, the interpolation can make the crossing look like a valley.", "The sums count the calculated bands' states within 1.2 eV of the band edges, with BoltzTraP2's limit on the Fermi function's argument (fd._FD_XMAX) set to 60. For the second set, our script finds the mean squared velocity at each energy in bins of 0.005 meV, on up to eight randomly shifted k-meshes.", "BoltzTraP2 interpolated the bands from 1,519 k-points that symmetry leaves distinct, and misses further points near the edges by about 1 meV. The crystal's lattice planes lie up to 9.0 Å apart, so each k-point near a band edge was put on a line of 16 across the zone, at right angles to those planes. As a check, the sums were repeated with lines of half as many, and with a Fourier series that is smoother from one line to the next, each time with other random shifts. That changes the given tables of Seebeck coefficients and conductivities by 2% or less, with a coefficient's size taken as at least 86 μV/K and at most 500.", "The undoped crystal's own electrons and holes change the coefficient by 10 μV/K or more up to 10¹⁸ per cm³ at 900 K, and the second set's often at heavier doping and lower temperature too. Those values hang on the gap, and on giving electrons and holes the same relaxation time.", "The undoped values hang on the gap, and the coefficient above all on the assumption that electrons and holes have the same relaxation time. At 600 and 900 K they hold only for a perfect crystal, since a real one's defects can outnumber so few carriers. At 300 K so few carriers cross the gap that they aren't given.", "The highest power factor is sought among the dopings of 10¹⁷ to 10²¹ per cm³ that give the coefficient the carriers' own sign, and leave the Fermi level within 0.5 eV of the gap. At 300 K its coefficient is under 100 μV/K in size, so the carriers' own conduction of heat would leave a poor thermoelectric."]}, "run_times": {"this_property": ["r²SCAN+SOC single point with band energies, 7 runs (8 atoms, 128 k-points): from 10 s (bands at 20 k-points) to 29 s (bands at 130 k-points) on 16 vCPUs (Intel Xeon), summing to 2.1 min.", "r²SCAN+SOC single point with band energies, 2 runs (8 atoms, 128 k-points): 14 s (bands at 10 k-points) and 39 s (bands at 12 k-points) on 4 vCPUs.", "Gaussian-process model of a hybrid's correction to the bands, 3 runs: 1 s each on 4 vCPUs (AMD EPYC), summing to 3 s.", "HSE06+SOC single point with band energies, 2 runs (8 atoms, 36 k-points, light settings): 95 s (bands at 12 k-points) and 1.8 min (bands at 18 k-points) on 16 vCPUs (Intel Xeon).", "r²SCAN+SOC single point with band energies, 8 runs (8 atoms, 128 k-points): from 18 s (bands at 131 k-points) to 26 s (bands at 132 k-points) on 16 vCPUs (Intel Xeon), summing to 2.8 min.", "BoltzTraP2, band interpolation and Boltzmann transport, 3 runs (8 atoms, 6 bands): from 33 s to 51 s (both of those: 1,519 irreducible k-points) on 4 vCPUs (AMD EPYC), summing to 2.2 min.", "BoltzTraP2, band interpolation and search for valleys (8 atoms, 6 bands, 473 irreducible k-points): 18 s on 4 vCPUs (AMD EPYC).", "Together these used 2.4 vCPU-hours."]}}